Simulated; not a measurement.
{"title": "A matched pair for the selective deposition of W: WCl₅, with SiMe₂(NMe₂)₂ as the inhibitor, on W(110) and on SiO₂", "precursor": "WCl₅ [tungsten pentachloride]", "inhibitor": "SiMe₂(NMe₂)₂ [bis(dimethylamino)dimethylsilane]", "co-reactant": "H₂ [hydrogen]", "series": ["Selective deposition: each precursor, after SiMe₂(NMe₂)₂ [bis(dimethylamino)dimethylsilane], on two surfaces. The first is bare W(110), and the second is amorphous SiO₂ with 4.1 OH per nm²", "Selective deposition: WCl₅ [tungsten pentachloride], after each inhibitor, on two surfaces. The first is bare W(110), and the second is amorphous SiO₂ with 4.1 OH per nm²"], "method": "Plane-wave PAW DFT, on periodic slabs. Learned potentials quenched any glass and proposed the poses and paths, and r²SCAN+rVV10 refined the lowest, so it gives the structures, bond lengths and charges. The other functionals' energies are single points on those structures, with hybrids only where the slab has a gap. A lower pose or path may exist, and only a few sorts of first reaction were searched. On a layer those were up to three sorts at what is left of the surface, and one attack on the inhibitor.", "known_errors": "Such calculations failed our test of whether they predict a measured selectivity. A kinetic rule, which we fixed beforehand, turned their energies into a call of growth on one surface, on the other, or with no selectivity. It was right for 22 of 50 published cases (44%), where always saying “no selectivity” is right for 25. Of the 25 selective cases it got 6 and had 3 backwards, and it called 9 of the other 25 selective. Where all the functionals agreed it was right for 19 of 38. On 24 further cases it got 11, as does that same guess. This tests the slabs, the energies and that rule together, and says nothing of any one energy's accuracy. The simpler comparisons of rates that are given here weren't tested themselves, and neither they nor the methods' agreement should be read as a forecast of whether or where a film grows. Each surface is one small, ideal patch, which is taken to stay as it is. A rate is that of the most reactive site that was found, however scarce, so a face with few such sites can seem as reactive as one with many. Steps, grain boundaries, dirt, later reactions, the precursor's decomposition in the gas and the growth of nuclei are left out, so a ratio of first steps' rates isn't a film's selectivity. This method's transition states missed our check against measurements: r²SCAN+rVV10 put 18 of 19, mostly of small molecules on silicon and metals, lower against the gas than experiments do, and was off by 0.38 eV on average (76% of their mean size, or 3.7 decades in a rate at 250 °C), and rev-vdW-DF2 by 0.30 eV (59%). A second check judged r²SCAN+rVV10's mean errors by pass marks that we fixed beforehand. Its measurements are mostly of small molecules, and its desorptions mostly of weakly bound ones, near 200 K. The 55 free-energy barriers to desorption from metals were 22% off, mostly too high, which passes, but is no better than guessing one value for all (rev-vdW-DF2 was 30% off, mostly too low, and misses). Without Au and Ag r²SCAN+rVV10's error is 32%, which would miss. The 31 on bare oxides and graphite were 18% off, which passes (rev-vdW-DF2 was 29% off, and misses). The 20 prefactors of desorption were 1.5 decades off, mostly too high, which only just passes, but is no better than guessing one value for all. The 16 free-energy barriers to a first reaction on metals were 26% off, mostly too low, which misses (rev-vdW-DF2 was 26% off, mostly too low, and misses). The 14 free-energy barriers to a layer's decomposition on metals were 51% off, mostly too high, which misses, and is no better than guessing one value for all (rev-vdW-DF2 was 50% off, and misses). The worst was four times too high, in a perfect layer that left its fragments no free site, and 3 more layers gave no value. The 10 chances that a precursor reacts at a collision were 4.2 decades off, too high in 8, which misses, and is no better than guessing one value for all (rev-vdW-DF2 was 4.0 decades off, too high in 8, and misses). About half of those references are our estimates from the dose that saturates a face, whereas the calculation is for its best site. The 12 chances that H₂ or CH₄ reacts at a collision with a metal were 1.6 decades off, too high in 12, which passes (rev-vdW-DF2 was 1.0 decades off, too high in 10, and passes). The 43 full layers' densities were 27% off, which misses. On metals the outcome was right for 42 of 43 molecules that react on heating, and 18 of 27 that leave whole, which misses. Another 5 of its slowest cases hadn't ended. No rate was checked for a precursor of Mo, Ru or Hf, on a native oxide, or for any precursor on a layer. The SiO₂ slab isn't in its lowest form. The values here count from the slab as it was prepared, unless they say otherwise.", "definitions": "Energies are electronic ones, in eV, with no zero-point term. A binding energy, a top and a reaction energy count from the surface and the molecule apart, and are negative where they lie lower. A reaction's top is its highest saddle, or what stands in for one, and its products may lie higher still. Its barrier is that top above the whole molecule's bound state, as it's given. No barrier was searched between that state and the gas or a path's start, so the desorption barrier is taken as the binding's size. A reaction's values are those of the site where its path was followed, and its product may lie lower at another. A table of the fastest reaction's rates takes each method's own fastest at each temperature. But on a layer each reaction's way in from the gas was followed too, and gives the top where it's the harder step. A layer's loss counts from the intact layer, with any co-reactant apart. It's that of one of the better-held molecules, so a weaker one may go sooner, and the last ones later. A method that has no value for it is given r²SCAN+rVV10's in the fates. Those and the uptakes are a freshly dosed layer's, before any co-reactant. A star marks what is bound to the surface, and ·H a molecule or ligand that has taken up a hydrogen.", "rates": {"about": "Rates are by transition-state theory, from each named method's energies on r²SCAN+rVV10's structures, with a value for each temperature. The spread is the range of the methods' logarithms. rev-vdW-DF2 and optB88-vdW are close kin, so their agreement shows little. Gases are ideal, with their translation, rigid rotation, symmetry number and spin. Calculated vibrations are r²SCAN+rVV10's harmonic ones, of the whole molecule and of the surface's light atoms that it engages. A small imaginary one counts as real, and any under 50 cm⁻¹ is raised to that. Vibrations from the clean face are r²SCAN+rVV10's harmonic ones for the same sort of state without the inhibitor, so they leave out any entropy that crowding takes. Estimated vibrations come from a rule of ours, which turns a gas's rigid motions into soft vibrations and is fitted to calculated ones, so their prefactors are only typical ones. On 919 calculated states, most of them outside that fit, it misses the free energy's thermal part by 12% on average (about 13-fold in a rate at 280 °C), and by far more with bulky ligands, so it's shifted to match a like calculated state where there is one. Every site is taken to cover 0.2 nm², to match the calculated one, to ignore its neighbours and to trap each molecule that strikes it while it's empty. Desorption follows from that by detailed balance. “At once” marks a constant over kT/h, about 10¹³ s⁻¹, where this theory fails and no spread is given. A reaction's rate is how fast an unreacted site is converted for good, if that were its only reaction. A product can fall back until its by-product leaves, or until a further step uses it up, which is assumed to take a second. Only the time that a site spends unreacted is counted, unless a reaction's note says otherwise, so a rate can exceed that step's. A reaction with no barrier, whose product lies below the bound molecule, is taken straight from the gas, with no wait as that molecule, so its rate is an upper limit. A layer's group that leaves as a molecule counts as lost only once it's in the gas. An H atom that splits off an arriving molecule on a metal is assumed not to return. The rate includes the wait for a molecule, so it can't exceed the collisions, and methods that all reach that limit may still differ on the barrier. Tunnelling, other conformers and a weakly bound molecule's free gliding are left out, so the spread isn't the whole error. These are single steps on an ideal face, and not rates of growth.", "celsius": [250, 400, 550], "pressures_Pa": {"precursor": 10, "inhibitor": 100, "co-reactant": 100}}, "surfaces": {"W(110)": {"is": "bare W(110)", "work_function_eV": {"r²SCAN+rVV10": 4.99}}, "SiO₂": {"is": "amorphous SiO₂ with 4.1 OH per nm²", "note": "This is one patch of 1.5 nm² of one glass, whose sites differ from each other and from other patches'. It has strained small rings, and hollows about 5 Å deep.", "slab's_band_edges_from_the_vacuum_eV": {"r²SCAN+rVV10": {"highest_filled": -8.15, "lowest_empty": -1.93}, "HSE06-D3(BJ)": {"highest_filled": -9.09, "lowest_empty": -1.75}}}}, "precursor_on_the_clean_surfaces": {"W(110)": {"cell": "1.13 nm², 64 atoms before the gas, 3×3 k-points and 510 eV", "doubts": ["Some of these results are doubtful; see the notes after them."], "whole_molecule": {"held_by": "4 bonds between its W and the face's W and 6 bonds between its Cl and the face's W", "shortest_distances_Å": {"its W to the face's W": 2.71, "its Cl to the face's W": 2.43}, "its_most_stretched_bond": "W–Cl, by 15%", "bader_charge_of_the_bound_molecule_e": -1.65, "binding_energy_eV": {"r²SCAN+rVV10": -6.14, "rev-vdW-DF2": -5.65, "optB88-vdW": -5.49, "spread": "0.65 eV (11%)"}, "vibrations": "calculated", "desorption": {"log10_prefactor_per_second_at_400_C": 18.1, "log10_rate_constant_per_second": {"r²SCAN+rVV10": [-39.7, -26.8, -18.6], "rev-vdW-DF2": [-35.1, -23.2, -15.7], "optB88-vdW": [-33.5, -22.0, -14.7], "spread": [6.2, 4.8, 3.9]}}}, "fastest_reaction_by_r²SCAN+rVV10_at_400_C": {"equation": "WCl₅ → WCl₄* + Cl*", "doubts": ["Some of these results are doubtful; see the notes after them."], "sort": "scission of its W–Cl bond", "bader_charge_of_the_gas's_atoms_at_its_end_e": -1.9, "vibrations": "calculated", "notes_on_the_results": {"doubts": ["No barrier was found on the path to its product, so its rate is an upper limit."]}}, "notes_on_the_results": {"doubts": ["The search for poses also met a reacted state (WCl₅ → WCl₃* + Cl* + Cl*) at about -7.0 eV in r²SCAN+rVV10, below the bound molecule and every product on the surface that is given. No path to it is given, so the molecule may be held more firmly than these values and rates suggest."]}}, "SiO₂": {"whole_molecule": {"held_by": "1 bond between its W and the face's O and 3 hydrogen bonds between its Cl and the face's H", "shortest_distances_Å": {"its W to the face's O": 2.2, "its Cl to the face's H": 2.15}, "its_most_stretched_bond": "W–Cl, by 5%", "bader_charge_of_the_bound_molecule_e": -0.04, "binding_energy_eV": {"r²SCAN+rVV10": -1.17, "rev-vdW-DF2": -0.98, "optB88-vdW": -1.15, "HSE06-D3(BJ)": -1.2, "spread": "0.22 eV (19%)"}, "vibrations": "calculated", "desorption": {"log10_prefactor_per_second_at_400_C": 17.8, "log10_rate_constant_per_second": {"r²SCAN+rVV10": [7.5, 9.8, 11.3], "rev-vdW-DF2": [9.3, 11.2, 12.4], "optB88-vdW": [7.7, 10.0, 11.4], "HSE06-D3(BJ)": [7.2, 9.6, 11.0], "spread": [2.1, 1.6, 1.4]}}}, "fastest_reaction_by_r²SCAN+rVV10_at_400_C": {"equation": "O–H* + WCl₅ → O–WCl₄* + HCl", "doubts": ["Some of these results are doubtful; see the notes after them."], "sort": "exchange of its Cl with the face's O–H", "lengths_at_its_top_Å": {"O–H, parting": 2.39, "H–Cl, forming": 1.3, "W–O, forming": 1.86}, "reaction_energy_with_the_by_product_in_the_gas_eV": {"r²SCAN+rVV10": -0.64, "rev-vdW-DF2": -0.42, "optB88-vdW": -0.58, "HSE06-D3(BJ)": -0.64, "spread": "0.22 eV (34%)"}, "the_same_with_the_product_settled_to_a_lower_form_which_the_rates_do_not_use_eV": {"r²SCAN+rVV10": -0.91, "rev-vdW-DF2": -0.72, "optB88-vdW": -0.87, "HSE06-D3(BJ)": -0.96, "spread": "0.24 eV (26%)"}, "desorption_barrier_of_the_by_product_eV": "The products lie under 0.1 eV higher apart than where the path ended, which may be a strained state.", "vibrations": "calculated", "log10_prefactor_per_second_at_400_C": 13.7, "notes_on_the_results": {"doubts": ["Another proposed path, which might be lower, came to nothing in DFT.", "Its saddle is very loose, or another motion's."]}}, "other_reactions": [{"equation": "WCl₅ → WCl₄* + Cl*"}]}}, "inhibitor_on_the_clean_surfaces": {"W(110)": {"cell": "1.13 nm², 64 atoms before the gas, 3×3 k-points and 510 eV", "whole_molecule": {"held_by": "2 bonds between its N and the face's W", "shortest_distances_Å": {"its N to the face's W": 2.38}, "its_most_stretched_bond": "Si–N, by 5%", "bader_charge_of_the_bound_molecule_e": -0.11, "binding_energy_eV": {"r²SCAN+rVV10": -1.95, "rev-vdW-DF2": -1.6, "optB88-vdW": -1.61, "spread": "0.35 eV (18%)"}, "vibrations": "calculated", "desorption": {"log10_prefactor_per_second_at_400_C": 20.6, "log10_rate_constant_per_second": {"r²SCAN+rVV10": [2.9, 6.9, 9.3], "rev-vdW-DF2": [6.2, 9.4, 11.4], "optB88-vdW": [6.1, 9.4, 11.4], "spread": [3.3, 2.5, 2.1]}}}, "fastest_reaction_by_r²SCAN+rVV10_at_400_C": {"equation": "SiMe₂(NMe₂)₂ → C₆H₁₇N₂Si* + H*, by C–H scission", "doubts": ["Some of these results are doubtful; see the notes after them."], "sort": "scission of one of its C–H bonds", "lengths_at_its_top_Å": {"C–H, parting": 1.41}, "bader_charge_of_the_gas's_atoms_at_its_end_e": -0.96, "vibrations": "calculated and estimated", "log10_prefactor_per_second_at_400_C": 12.5, "notes_on_the_results": {"doubts": ["By r²SCAN+rVV10 at 400 °C its H could return within a second, so its rate holds only if that H is carried off."]}}, "other_reactions": [{"equation": "SiMe₂(NMe₂)₂ → SiMe₂(NMe₂)* + NMe₂*", "doubts": ["Some of these results are doubtful; see the notes after them."], "notes_on_the_results": {"doubts": ["On its path the molecule comes near its periodic image, so the values include that contact.", "Its reaction energy is that of a lower form of the product, to which no way was calculated."]}}]}, "SiO₂": {"whole_molecule": {"held_by": "2 hydrogen bonds between its N and the face's H", "shortest_distances_Å": {"its N to the face's H": 1.6}, "bader_charge_of_the_bound_molecule_e": 0.17, "binding_energy_eV": {"r²SCAN+rVV10": -1.3, "rev-vdW-DF2": -1.23, "optB88-vdW": -1.45, "HSE06-D3(BJ)": -1.28, "ωB97M-V": -1.21, "spread": "0.24 eV (18%)"}, "vibrations": "calculated", "desorption": {"log10_prefactor_per_second_at_400_C": 20.0, "log10_rate_constant_per_second": {"r²SCAN+rVV10": [8.5, 11.1, 12.7], "rev-vdW-DF2": [9.1, 11.5, 13.1], "optB88-vdW": [7.0, 9.9, 11.8], "HSE06-D3(BJ)": [8.6, 11.2, 12.8], "ωB97M-V": [9.3, 11.7, 13.2], "spread": [2.3, 1.8, 1.4]}}}, "fastest_reaction_by_r²SCAN+rVV10_at_400_C": {"equation": "O–H* + SiMe₂(NMe₂)₂ → O–SiMe₂(NMe₂)* + HNMe₂", "sort": "exchange of its NMe₂ with the face's O–H", "lengths_at_its_top_Å": {"O–H, parting": 1.95, "H–N, forming": 1.02, "Si–O, forming": 2.2}, "desorption_barrier_of_the_by_product_eV": {"r²SCAN+rVV10": 0.41, "rev-vdW-DF2": 0.37, "optB88-vdW": 0.54, "HSE06-D3(BJ)": 0.41, "ωB97M-V": 0.45, "spread": "0.17 eV (41%)"}, "vibrations": "calculated", "log10_prefactor_per_second_at_400_C": 11.3}}}, "inhibitor_layers": {"W(110)": {"form": "a layer of SiC₄H₁₂N and C₂H₆N from SiMe₂(NMe₂)₂, held by Si–W and N–W bonds (SiMe₂(NMe₂)₂ → SiC₄H₁₂N* + C₂H₆N*)", "molecules_in_the_cell": 2, "molecules_per_nm2": 1.3, "height_Å": 4.6, "bonds_to_the_face_of_its_largest_fragment": {"Si–W": {"for_each_molecule": 2.0, "mean_Å": 2.73}, "N–W": {"for_each_molecule": 1.0, "mean_Å": 2.28}}, "share_of_the_face_hidden_from_above": 0.83, "widest_opening_from_above_Å": 2.0, "widest_opening_with_one_missing_Å": 6.2, "energy_of_adding_the_first_eV": {"r²SCAN+rVV10": -3.34, "rev-vdW-DF2": -3.0, "optB88-vdW": -2.93, "spread": "0.41 eV (12%)"}, "loss_by_heat": {"equation": "C₄H₁₂NSi* → CH₃* + C₃H₉NSi*", "doubts": ["Only the scission of one of each molecule's Si–C bonds was searched. Its other bonds may part far sooner.", "Some of these results are doubtful; see the notes after them."], "reaction_energy_eV": {"r²SCAN+rVV10": 0.48, "rev-vdW-DF2": 0.46, "optB88-vdW": 0.49, "spread": "0.03 eV (6%)"}, "vibrations": "calculated and estimated", "log10_rate_of_crossing_its_top_per_molecule_per_second": {"r²SCAN+rVV10": [5.9, 7.4, 8.4], "rev-vdW-DF2": [6.0, 7.5, 8.5], "optB88-vdW": [5.7, 7.3, 8.4], "spread": [0.3, 0.2, 0.1]}, "notes_on_the_results": {"doubts": ["By r²SCAN+rVV10 at 400 °C its product mostly falls back, so its rate of crossing is an upper limit on its decomposing by this path.", "In C₄H₁₂NSi* → CH₃* + C₃H₉NSi* nothing was followed to the gas. Its products lie where the path ended, which may be far above their lowest places. So the molecule may decompose nearly as fast as it crosses that top."]}}}, "SiO₂": {"form": "a layer of SiC₄H₁₂N from SiMe₂(NMe₂)₂, held by Si–O bonds, in place of some of the face's H (SiMe₂(NMe₂)₂ + H* → SiC₄H₁₂N* + C₂H₇N)", "molecules_in_the_cell": 3, "molecules_per_nm2": 2.1, "height_Å": 3.8, "bonds_to_the_face": {"Si–O": {"for_each_molecule": 1.0, "mean_Å": 1.68}}, "share_of_the_face_hidden_from_above": 0.74, "widest_opening_from_above_Å": 4.0, "widest_opening_with_one_missing_Å": 6.1, "face's_protons_left_in_the_cell": {"O–H": 3}, "energy_of_adding_the_first_eV": {"r²SCAN+rVV10": -1.47, "rev-vdW-DF2": -1.4, "optB88-vdW": -1.56, "HSE06-D3(BJ)": -1.49, "ωB97M-V": -1.41, "spread": "0.16 eV (11%)"}, "loss_by_heat": {"equation": "C₄H₁₂NOSi* + H* → C₄H₁₃NOSi", "doubts": ["Some of these results are doubtful; see the notes after them."], "reaction_energy_with_the_by_product_in_the_gas_eV": {"r²SCAN+rVV10": 2.52, "rev-vdW-DF2": 2.26, "optB88-vdW": 2.59, "HSE06-D3(BJ)": 2.54, "ωB97M-V": 2.56, "spread": "0.33 eV (13%)"}, "vibrations": "calculated", "log10_rate_per_molecule_per_second": {"r²SCAN+rVV10": [-6.6, -2.2, 0.6], "rev-vdW-DF2": [-4.9, -0.9, 1.7], "optB88-vdW": [-5.7, -1.5, 1.2], "HSE06-D3(BJ)": [-6.3, -2.0, 0.8], "ωB97M-V": [-6.3, -1.9, 0.8], "spread": [1.7, 1.3, 1.1]}, "notes_on_the_results": {"doubts": ["Another proposed path, which might be lower, came to nothing in DFT.", "A path with a saddle 0.22 eV lower was passed over, for its poorer product or its other stages.", "The layer is crowded, in that its weakest molecule gains 0.5 eV less than a lone one in r²SCAN+rVV10. Any one molecule's loss can relieve that, so a fast loss may only thin the layer."]}}, "loss_by_H₂": {"equation": "C₄H₁₂NSi* + H₂ → C₄H₁₃NSi + H*", "doubts": ["Some of these results are doubtful; see the notes after them."], "reaction_energy_with_the_by_product_in_the_gas_eV": {"r²SCAN+rVV10": 1.38, "rev-vdW-DF2": 1.21, "optB88-vdW": 1.52, "HSE06-D3(BJ)": 1.34, "ωB97M-V": 1.49, "spread": "0.31 eV (22%)"}, "vibrations": "calculated", "log10_rate_per_molecule_per_second": {"r²SCAN+rVV10": [-21.8, -16.1, -12.6], "rev-vdW-DF2": [-20.7, -15.3, -11.9], "optB88-vdW": [-21.9, -16.3, -12.7], "HSE06-D3(BJ)": [-21.4, -15.9, -12.3], "ωB97M-V": [-23.6, -17.5, -13.7], "spread": [2.9, 2.2, 1.8]}, "notes_on_the_results": {"doubts": ["The layer is crowded, in that its weakest molecule gains 0.5 eV less than a lone one in r²SCAN+rVV10. Any one molecule's loss can relieve that, so a fast loss may only thin the layer."]}}}}, "precursor_on_a_full_layer": {"W(110)": {"note": "These take the layer as given, though r²SCAN+rVV10 doesn't show it to stay at 250 or 400 or 550 °C.", "cell": "1.48 nm², with 138 atoms in the slab and its layer, 2×2 k-points and a cutoff of 510 eV", "doubts": ["Some of these results are doubtful; see the notes after them."], "not_searched": ["No further reaction was searched, since in the learned potential the precursor reacts freely with the face itself."], "whole_molecule": {"held_by": "the charge that it has traded with the surface, with no bond or hydrogen bond, going by distances", "shortest_distances_Å": {"its Cl to an inhibitor's H": 2.61}, "height_of_its_W_above_the_undisturbed_layer's_highest_heavy_atom_Å": 2.6, "bader_charge_of_the_bound_molecule_e": -0.72, "binding_energy_eV": {"r²SCAN+rVV10": -1.48, "rev-vdW-DF2": -1.19, "optB88-vdW": -1.39, "spread": "0.29 eV (20%)"}, "vibrations": "estimated", "desorption": {"log10_prefactor_per_second_at_400_C": 17.0, "log10_rate_constant_per_second": {"r²SCAN+rVV10": [4.0, 7.0, 8.8], "rev-vdW-DF2": [6.8, 9.1, 10.5], "optB88-vdW": [4.9, 7.6, 9.3], "spread": [2.8, 2.1, 1.7]}}}, "notes_on_the_results": {"doubts": ["The whole precursor binds more strongly once it has entered between the inhibitors, which is listed as a reaction.", "The bound precursor is partly or wholly an ion, with no bond to the face or the layer. Such ions repel, so this binding holds only for about one to a cell, and doesn't show that they would fill the sites. No hybrid checked that transfer of charge, which semilocal functionals tend to overstate."]}}, "SiO₂": {"note": "These take the layer as given, though r²SCAN+rVV10 doesn't show it to stay at 550 °C.", "not_searched": ["The clean face's reaction WCl₅ → WCl₄* + Cl* wasn't searched here."], "whole_molecule": {"held_by": "bonding of its W to an inhibitor's N", "height_of_its_W_above_the_undisturbed_layer's_highest_heavy_atom_Å": 2.2, "bader_charge_of_the_bound_molecule_e": -0.16, "binding_energy_eV": {"r²SCAN+rVV10": -1.11, "rev-vdW-DF2": -0.95, "optB88-vdW": -1.13, "HSE06-D3(BJ)": -1.1, "spread": "0.18 eV (16%)"}, "vibrations": "estimated", "desorption": {"log10_prefactor_per_second_at_400_C": 17.1, "log10_rate_constant_per_second": {"r²SCAN+rVV10": [7.5, 9.7, 11.0], "rev-vdW-DF2": [9.0, 10.8, 12.0], "optB88-vdW": [7.3, 9.5, 10.9], "HSE06-D3(BJ)": [7.6, 9.8, 11.1], "spread": [1.7, 1.3, 1.1]}}}, "fastest_reaction_by_r²SCAN+rVV10_at_400_C": {"equation": "O–H* + WCl₅ → O–WCl₄* + HCl", "doubts": ["Some of these results are doubtful; see the notes after them."], "sort": "exchange of its Cl with the face's O–H", "lengths_at_its_top_Å": {"O–H, parting": 2.34, "H–Cl, forming": 1.3, "W–O, forming": 1.87}, "desorption_barrier_of_the_by_product_eV": {"r²SCAN+rVV10": 0.42, "rev-vdW-DF2": 0.37, "optB88-vdW": 0.43, "HSE06-D3(BJ)": 0.3, "spread": "0.13 eV (31%)"}, "vibrations": "calculated and from the clean face and estimated", "log10_prefactor_per_second_at_400_C": 13.2, "notes_on_the_results": {"doubts": ["Its saddle wasn't followed down to the reactants and the products."]}}, "other_reactions": [{"equation": "O–[C₄H₁₂NSi]* + WCl₅ → O–WCl₄* + [C₄H₁₂NSi]Cl, where the inhibitor's group is in square brackets"}]}}, "precursor_on_a_layer_with_one_molecule_missing": {"W(110)": {"note": "These take the layer as given, though r²SCAN+rVV10 doesn't show it to stay at 250 or 400 or 550 °C.", "cell": "1.48 nm², with 111 atoms in the slab and its layer, 2×2 k-points and a cutoff of 510 eV", "not_searched": ["No further reaction was searched, since in the learned potential the precursor reacts freely with the face itself."], "whole_molecule": {"held_by": "bonding of its W to the face's W and bonding of its Cl to the face's W", "shortest_distances_Å": {"its Cl to the face's W": 2.45, "its W to the face's W": 2.65}, "height_of_its_W_above_the_undisturbed_layer's_highest_heavy_atom_Å": -1.5, "bader_charge_of_the_bound_molecule_e": -1.9, "binding_energy_eV": {"r²SCAN+rVV10": -6.37, "rev-vdW-DF2": -5.9, "optB88-vdW": -5.81, "spread": "0.56 eV (9%)"}, "vibrations": "estimated", "desorption": {"log10_prefactor_per_second_at_400_C": 17.6, "log10_rate_constant_per_second": {"r²SCAN+rVV10": [-42.5, -29.1, -20.6], "rev-vdW-DF2": [-38.0, -25.6, -17.7], "optB88-vdW": [-37.1, -24.9, -17.2], "spread": [5.4, 4.2, 3.4]}}}, "fastest_reaction_by_r²SCAN+rVV10_at_400_C": {"equation": "WCl₅ → its products* (W–Cl parted)", "doubts": ["Some of these results are doubtful; see the notes after them."], "sort": "the reaction of a pose as DFT relaxed it", "reaction_energy_eV": {"r²SCAN+rVV10": -6.4, "rev-vdW-DF2": -5.89, "optB88-vdW": -5.79, "spread": "0.61 eV (10%)"}, "vibrations": "estimated", "notes_on_the_results": {"doubts": ["No barrier was found on the path to its product, so its rate is an upper limit.", "That nothing hinders its way from the gas is the learned potential's finding alone."]}}, "other_reactions": [{"doubts": ["Some of these results are doubtful; see the notes after them."], "r²SCAN+rVV10": {"reaction_energy_eV": -7.48}, "notes_on_the_results": {"doubts": ["Its top is a constrained structure, and no saddle.", "Its top is a structure with its reacting bonds held near the proposed lengths, since DFT's own scan from there met no smooth crest (a tenth of such scans rose by over 0.2 eV and then fell).", "Other bonds changed too, or an inhibitor was pushed up, and the energies include that."]}}]}, "SiO₂": {"note": "These take the layer as given, though r²SCAN+rVV10 doesn't show it to stay at 550 °C.", "not_searched": ["The clean face's reaction WCl₅ → WCl₄* + Cl* wasn't searched here."], "whole_molecule": {"held_by": "bonding of its W to an inhibitor's N", "shortest_distances_Å": {"its W to an inhibitor's N": 2.42}, "height_of_its_W_above_the_undisturbed_layer's_highest_heavy_atom_Å": 1.5, "bader_charge_of_the_bound_molecule_e": -0.16, "binding_energy_eV": {"r²SCAN+rVV10": -0.94, "rev-vdW-DF2": -0.8, "optB88-vdW": -0.97, "HSE06-D3(BJ)": -0.98, "spread": "0.18 eV (19%)"}, "vibrations": "estimated", "desorption": {"log10_prefactor_per_second_at_400_C": 17.6, "log10_rate_constant_per_second": {"r²SCAN+rVV10": [8.8, 10.8, 12.0], "rev-vdW-DF2": [10.2, 11.9, 12.9], "optB88-vdW": [8.5, 10.6, 11.9], "HSE06-D3(BJ)": [8.4, 10.5, 11.8], "spread": [1.8, 1.4, 1.1]}}}, "fastest_reaction_by_r²SCAN+rVV10_at_400_C": {"equation": "O–H* + WCl₅ → O–WCl₄* + HCl", "sort": "exchange of its Cl with the face's O–H", "lengths_at_its_top_Å": {"O–H, parting": 1.36, "H–Cl, forming": 1.45, "W–O, forming": 2.02}, "reaction_energy_with_the_by_product_in_the_gas_eV": {"r²SCAN+rVV10": -0.21, "rev-vdW-DF2": -0.12, "optB88-vdW": -0.39, "HSE06-D3(BJ)": -0.48, "spread": "0.36 eV (171%)"}, "desorption_barrier_of_the_by_product_eV": {"r²SCAN+rVV10": 0.17, "rev-vdW-DF2": 0.11, "optB88-vdW": 0.18, "HSE06-D3(BJ)": 0.06, "spread": "0.12 eV (71%)"}, "vibrations": "calculated and from the clean face and estimated", "log10_prefactor_per_second_at_400_C": 13.2, "notes_on_the_results": {"doubts": ["The search met a form of the layer that lies 0.30 eV below the one that it was given, and its energies count from that."]}}, "other_reactions": [{"equation": "O–[C₄H₁₂NSi]* + WCl₅ → O–WCl₄* + [C₄H₁₂NSi]Cl, where the inhibitor's group is in square brackets", "r²SCAN+rVV10": {"reaction_energy_with_the_by_product_in_the_gas_eV": 0.49}, "notes_on_the_results": {"doubts": ["The search met a form of the layer that lies 0.30 eV below the one that it was given, and its energies count from that."]}}], "notes_on_the_results": {"doubts": ["The search met a form of the layer that lies 0.30 eV below the one that it was given, and its energies count from that.", "The precursor binds less strongly here than on the full layer. That layer's pose was tried here too, less the missing molecule, and did worse than there."]}}}, "comparison": {"about": "These are calculated steps on ideal slabs, and no forecast of whether or where a film grows, even where the methods agree. A rule that we built on such steps called 22 of 50 published cases of selective deposition rightly (44%), where always saying “no selectivity” gets 25. What follows comes from the same states as the rates above. The precursor's uptake is how often an empty site gains it for at least a second. Where the bound molecule stays that long, every collision is assumed to count, less any that a calculated saddle before that state turns back. Otherwise it's the collisions times the chance of its likeliest reaction that leaves its central atom there. It has a range where a product can fall back or carry that atom off, or where the whole molecule, if it ignored its neighbours, would fill most sites but leaves within a second, as the further step that uses that state up takes a second or no time. Where r²SCAN+rVV10 has a by-product leave within that second, its calculated exit is the further step, and gives no range. By our own criterion the inhibitor stays where a lone molecule takes the layer's form within 100 s at 100 Pa, and then can't return to the gas within a second. A form that loses an H to a metal, or an acidic one to a bare metallic nitride's N or a metal's adsorbed O (whose hop to the metal is assumed), stays instead unless it's over 0.2 eV uphill in free energy, with that H adsorbed or gone as H₂ at 0.1 Pa, and always where we lack the H's energy. The layer is then taken to be complete, unless heat removes one of its molecules, or takes one over the top of a scission on a metal (other than a β hydrogen's), within a second, which may only thin it, and the precursor then has no rate. Nor has it where a form that wouldn't last crosses such a top, or loses one of two fragments other than H, sooner than it returns to the gas. Otherwise, where no form stays the surface is taken to be clean, though a few molecules may still break there, and where only another form does, whose layer wasn't calculated, the precursor has no rate. A layer is full by our own cut-off on what a further molecule gains, and a missing molecule's site is as it was before the inhibitor came. Further bonds, cross-links and reactions of a molecule's leftover ligands are left out, and only a few sorts of loss were searched. A form that has given off a by-product is assumed not to return, though on a hydroxylated oxide it might, by taking a neighbouring OH's proton.", "the_inhibitor's_fate": {"W(110)": {"note": "These leave out a possible way of decomposing, which wasn't searched.", "r²SCAN+rVV10": ["thins or decomposes", "thins or decomposes", "stays in another form"], "rev-vdW-DF2": ["thins or decomposes", "thins or decomposes", "stays in another form"], "optB88-vdW": ["thins or decomposes", "thins or decomposes", "stays in another form"]}, "SiO₂": {"r²SCAN+rVV10": ["stays", "stays", "thins or decomposes"], "rev-vdW-DF2": ["stays", "stays", "thins or decomposes"], "optB88-vdW": ["stays", "stays", "thins or decomposes"], "HSE06-D3(BJ)": ["stays", "stays", "thins or decomposes"], "ωB97M-V": ["stays", "stays", "thins or decomposes"]}}, "log10_of_the_precursor's_uptake_on_W(110)_over_that_on_SiO₂": {"without the inhibitor": {"r²SCAN+rVV10": [0.1, 0.7, 1.2], "rev-vdW-DF2": [1.3, 2.0, 2.3], "optB88-vdW": [0.1, 0.7, 1.2], "spread": [1.2, 1.3, 1.1]}}, "at_400_C": {"the inhibitor": "By r²SCAN+rVV10, on W(110) the inhibitor thins or decomposes, and on SiO₂ it stays. On W(110) heat breaks up a better-held molecule of the layer in very roughly 10^-7 s (C₄H₁₂NSi* → CH₃* + C₃H₉NSi*, +0.5 eV), though its fragments may rejoin. What that leaves can differ from the calculated gap. On SiO₂ heat removes a better-held molecule of the layer in very roughly 10^2 s (C₄H₁₂NOSi* + H* → C₄H₁₃NOSi, +2.5 eV), which may only thin it, as it's crowded. What that leaves can differ from the calculated gap. On SiO₂ one more molecule would still lower the free energy, by up to 0.5 eV, so a real layer may be denser, and may block better. On SiO₂ each of its molecules keeps a reactive group on its Si, whose further reactions are left out.", "without the inhibitor": "By r²SCAN+rVV10, on W(110) the precursor binds by 6.1 eV and stays, and is assumed to be taken up at every collision, which is an upper limit, as any barrier on its way in is left out. On SiO₂ the precursor is taken up by reacting (O–H* + WCl₅ → O–WCl₄* + HCl), at about 10^3 s⁻¹. Its calculated uptake is within tenfold on the two by r²SCAN+rVV10 and optB88-vdW, but at least tenfold faster on W(110) by rev-vdW-DF2. It's over 1 s⁻¹ on both by all 3 methods."}}, "run_times": {"about": "Measured hours of all the calculations that this pair draws on, most of which other records share. A card is a GPU.", "programs": ["dft", "dft", "PET-MAD-S 1.6.0", "simple-dftd3 1.7"], "r²SCAN+rVV10": {"core_hours": 1317.49}, "rev-vdW-DF2": {"core_hours": 124.43}, "optB88-vdW": {"core_hours": 103.38}, "HSE06-D3(BJ)": {"core_hours": 82.09, "card_hours": 0.07}, "ωB97M-V": {"core_hours": 26.1, "card_hours": 0.1}, "searches, and other runs": {"core_hours": 487.61, "card_hours": 0.19}}}